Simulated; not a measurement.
{"formula": "CaZn2MnF8", "space_group": "I-4", "property": "band gap and magnetic moments under pressure", "method": {"name": "r²SCAN+U (U = 1.7 eV on Mn), from cells of slightly less and more volume with the shape and atoms relaxed, at 0 K", "program": "dft", "known_error": "In our tests of r²SCAN on nine mostly stiff crystals without moments, the gap's dE/d ln V was on average 1.0 eV from the measured one and its dE/dP 7 meV per GPa, though a soft crystal's error per GPa can be many times that, and those tests say nothing of a magnet's slopes."}, "notes": ["The remaining notes are on the crystal's structure and ground state.", "In our tests on five chlorides and bromides, the gap in r²SCAN with a U was up to 1.5 eV too narrow. We have tested no fluoride, whose gap may be several eV too narrow.", "r²SCAN+U can choose the wrong magnetic order, or give one to a crystal that really has none."], "caution": "Some of these results are doubtful; see the notes after them.", "structure": {"cell": {"a": 5.18, "c": 10.783}, "sites": [["Ca", "2a", 0, 0, 0], ["Zn", "2b", 0, 0, 0.5], ["Zn", "2c", 0, 0.5, 0.25], ["Mn", "2d", 0, 0.5, 0.75], ["F", "8g", 0.1806, 0.2619, 0.5928], ["F", "8g", 0.1931, 0.7624, 0.1627]], "relaxed_in": "r²SCAN+U (U = 1.7 eV on Mn)", "starting_structure": "a calculated one from the Alexandria database"}, "values": {"gap_slope_with_pressure_meV_per_GPa": -2.5, "gap_slope_with_log_volume_eV": 0.21, "least_direct_gap_slope_with_log_volume_eV": 0.55, "log_moment_slope_with_log_volume": 0.0, "hydrostatic_bulk_modulus_GPa": 84.8}, "ground_state": {"method": "r²SCAN+U", "program": "dft", "energy_above_hull_meV_per_atom": 27, "band_gap_eV": 4.06, "magnetic_order": "ferromagnetic", "kind_of_order_is_decided_in_this_method": false}, "notes_on_the_results": {"notes": ["With 2% less and more volume (steps of 0.02 in ln V), and the shape and atoms relaxed, in the same magnetic order, the pressure changes by +1.77 and −1.62 GPa, which is a bulk modulus of 84.8 GPa. Each 1% of volume changes a by 0.29% and c by 0.43%.", "The r²SCAN+U gap changes by −4 meV when squeezed and by +4 meV when stretched, so dE/d ln V is 0.21 eV and dE/dP is −2.5 meV per GPa.", "The least direct gap changes by −12 meV when squeezed and by +10 meV when stretched, so its dE/d ln V is 0.55 eV and its dE/dP is −6.5 meV per GPa.", "The integral of the spin density's size, which is 0.42 μB per atom, changes by 0.00% when squeezed and by 0.00% when stretched, so d ln m/d ln V is 0.00. The net moment doesn't change.", "In this method a strain lowers the structure's energy, so it is mechanically unstable, and these results are for it with its symmetry kept.", "A slope of under 1 eV in the volume is within the method's error, so even its sign is unsure.", "The remaining notes are on the crystal's structure and ground state.", "The magnetic order is undecided, since the lowest states are too close to rank with confidence.", "The gap depends on the order: in r²SCAN+U and on the same k-points, another state, with opposed spins and no net moment, has a gap that is 0.17 eV wider."]}, "run_times": {"this_property": ["r²SCAN+U relaxation in a fixed cell, 5 runs (12 atoms, 245 k-points, spin-polarised): from 9 s (1 step) to 22 s (4 steps) on 16 vCPUs (AMD EPYC), summing to 82 s.", "r²SCAN+U single point with band energies, 3 runs (12 atoms, 245 k-points, bands at 25 k-points, spin-polarised): 10 to 13 s each on 16 vCPUs (AMD EPYC), summing to 34 s.", "Together these used 31 vCPU-minutes."]}}